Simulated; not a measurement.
{"formula": "LaAsO3", "space_group": "P2_1/c", "property": "large polarons", "method": {"name": "r²SCAN, by Fröhlich's model and Feynman's solution of it, from the band masses, the Born charges and the vibrations at Γ", "program": "dft", "known_error": "In our tests on six simple semiconductors and halides, the electrons' coupling lay within 20% of the value that follows from measurements in five (listed by Devreese, arXiv:cond-mat/0004497) and was half of it in CuCl (whose measured phonon we took from memory), and holes, edges of d or f bands and compounds of Pb, Bi or Po weren't tested."}, "notes": ["Spin–orbit coupling is left out. Where an edge is made of the levels of As, other than s levels, it can change that carrier's mass severalfold, and the other values change with the mass.", "Masses are in electron masses, at the polar phonons' energy from each band edge, and α is the Fröhlich coupling. The model leaves out short-range forces, which can trap a carrier whatever its α.", "Here k is in the reciprocal vectors of the cell that is given.", "The remaining notes are on the crystal's structure and ground state.", "The gap in r²SCAN is typically 20 to 30% too narrow, by our tests."], "values": {"electron_frohlich_coupling": 3.64, "electron_polaron_binding_meV": 208, "electron_polaron_mass_m_e": 4.1, "hole_frohlich_coupling": 5.43, "hole_polaron_binding_meV": 327, "hole_polaron_mass_m_e": null, "mean_longitudinal_polar_phonon_meV": 54}, "structure": {"cell": {"a": 6.48, "b": 7.035, "c": 8.512, "beta": 128.62}, "sites": [["La", "4e", 0.1473, 0.1443, 0.3708], ["As", "4e", 0.3687, 0.6701, 0.6146], ["O", "4e", 0.086, 0.6762, 0.9774], ["O", "4e", 0.2104, 0.0192, 0.9439], ["O", "4e", 0.3728, 0.6039, 0.816]], "relaxed_in": "r²SCAN", "starting_structure": "a calculated one from the Alexandria database"}, "ground_state": {"method": "r²SCAN", "program": "dft", "energy_above_hull_meV_per_atom": 0, "magnetic_order": "none"}, "notes_on_the_results": {"notes": ["ε∞ is 4.21 and ε₀ is 14.4, and 1/ε∞ − 1/ε₀, as a mean over directions, is 0.168. The longitudinal polar modes that screen most lie between 26 and 97 meV. One mean stands for them only roughly.", "Electrons, at the zone-boundary point k = (0.5, 0, 0): the conductivity mass is 1.4, and α uses ⟨√m⟩² = 1.7. Summed over the polar modes, α is 3.64, and with a mean phonon of 54 meV the length √(ħ/2mω) is 6.4 Å. The polaron is bound by 208 meV, and its mass is 4.1. With the band's anisotropy, the coupling adds to the polaron's mass, to first order, as α = 4.71 would in a round band. By direction and band, the masses run from about 0.65 to 7.0 or more, so one mass stands for them only roughly.", "Holes, at the zone-boundary point k = (0.5, 0, 0): the conductivity mass is 2.0, and α uses ⟨√m⟩² = 4.0. Summed over the polar modes, α is 5.43, and with a mean phonon of 55 meV the length √(ħ/2mω) is 4.1 Å. The polaron is bound by 327 meV, and its mass is 37. With the band's anisotropy, the coupling adds to the polaron's mass, to first order, as α = 10.08 would in a round band. By direction and band, the masses run from about 0.55 to 26 or more, so one mass stands for them only roughly. The polaron's mass counts as no value, since at so strong a coupling it rises steeply with any error in α, and the carrier may trap itself. Many carriers would lie further from the edge than the band was followed, so the conductivity mass and the polaron's mass are rough.", "Each band within 0.12 eV of an edge is calculated out to 0.4 Å⁻¹ from it, and interpolated smoothly between the calculated directions. The conductivity mass is from the carriers' mean squared speed in those bands, by Boltzmann's weights. Their kT is set to two fifths of the phonons' energy, so that a parabolic band's current would be carried at that energy.", "For the coupling and the range of masses, a band is taken as a parabola in each direction, which understates α and the polaron's mass where it flattens further out. Where it doesn't reach the phonons' energy, the parabola is fitted where it comes nearest to that, and is rough. In the coupling, a split-off band counts by its Boltzmann factor at 300 K, or is left out if it's over 0.04 eV away and flat in some direction. A polaron's mass is the conductivity mass times the factor that Feynman's whole solution gives for the ellipsoid that best fits its band."]}, "run_times": {"this_property": ["r²SCAN DFPT Γ-point phonons, permittivity and Born charges with their ground state (20 atoms, 36 k-points, further k-points of its own for the field's response): 33 s on 16 vCPUs (AMD EPYC).", "r²SCAN single point with band energies (20 atoms, 36 k-points, bands at 105 k-points): 21 s on 16 vCPUs (Intel Xeon).", "Together these used 14 vCPU-minutes."]}}